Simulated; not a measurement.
{"formula": "ZrNbSi", "space_group": "Pnma", "property": "electric field gradients and quadrupole couplings", "method": {"name": "r²SCAN", "program": "dft", "known_error": "In our tests on 74 crystals, 83 quadrupole couplings of various elements lay typically 10% from the measured ones, and within 25% four times in five, though small ones can be far off."}, "notes": ["The gradients are for atoms at rest. Vzz is the tensor's principal value of largest size. A coupling is the size of eQVzz/h, for the isotope's tabulated quadrupole moment Q (Stone, IAEA, INDC(NDS)-0833, 2021)."], "caution": "Some of these results are doubtful; see the notes after them.", "values": {"sites": {"Zr": {"Vzz_1e21_V_per_m2": 1.31, "asymmetry": 0.17, "isotope": "91Zr", "quadrupole_coupling_size_MHz": 5.58, "highest_NQR_line_MHz": 1.66}, "Nb": {"Vzz_1e21_V_per_m2": -1.93, "asymmetry": 0.84, "Vzz_axis": "towards a neighbouring Si", "isotope": "93Nb", "quadrupole_coupling_size_MHz": 15.0, "highest_NQR_line_MHz": 2.34}, "Si": {"Vzz_1e21_V_per_m2": -1.59, "asymmetry": 0.11}}}, "structure": {"cell": {"a": 7.007, "b": 3.639, "c": 8.498}, "sites": [["Zr", "4c", 0.0461, 0.25, 0.1667], ["Nb", "4c", 0.1305, 0.25, 0.5589], ["Si", "4c", 0.2516, 0.25, 0.8605]], "relaxed_in": "r²SCAN", "starting_structure": "a calculated one from the Open Quantum Materials Database"}, "ground_state": {"method": "r²SCAN", "program": "dft", "energy_above_hull_meV_per_atom": 0, "magnetic_order": "none"}, "notes_on_the_results": {"notes": ["By Löwdin's projections, Nb's d orbitals hold 4.40 electrons, and dxy + dx²−y² − (dxz + dyz)/2 − dz² is −0.05, with z along the axis of Vzz. These counts move charge from anions to cations, so they compare only between sites with like neighbours, and to about 0.03 electron. A positive imbalance makes Vzz more positive, but uneven p orbitals, which aren't counted, often outweigh it.", "At Zr and Si, a coarser mesh of k-points may change the gradient by up to a quarter, or by 0.04 × 10²¹ V/m² where it is small.", "Where the asymmetry is near 1, Vzz's sign and axis say little."]}, "run_times": {"this_property": ["r²SCAN single point with electric field gradients (12 atoms, 910 k-points): 11 s on 16 vCPUs (AMD EPYC).", "r²SCAN single point with electric field gradients (12 atoms, 400 k-points): 27 s on 4 vCPUs (AMD EPYC).", "r²SCAN single point (12 atoms, 400 k-points): 34 s on 4 vCPUs (AMD EPYC).", "Together these used 7.0 vCPU-minutes."]}}